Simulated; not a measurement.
{"formula": "CeYPt2", "space_group": "Amm2", "property": "electric field gradients and quadrupole couplings", "method": {"name": "r²SCAN", "program": "dft", "known_error": "These runs use the DFT code's usual PAW data, as the ground state did."}, "notes": ["The gradients are for atoms at rest. Vzz is the tensor's principal value of largest size. A site's number counts its element's sites in the structure's order.", "Spin–orbit coupling is left out, which can move the gradients at and beside Ce and Pt. In our tests it moved some heavy elements' by next to nothing, and Bi's in Bi₂Se₃ by over half.", "The gradients are those of the magnetic state, whose order, uneven filling of the orbitals or slight distortion can give a site a gradient or an asymmetry that the structure's symmetry forbids. Where it makes a site's atoms differ, the largest is given.", "The remaining notes are on the crystal's structure and ground state.", "r²SCAN leaves the 4f electron of trivalent Ce at the Fermi level, which can make an insulator a metal. A partly filled 4f shell has several states in r²SCAN, and a calculation can end in one that is up to 0.1 eV per atom above the lowest.", "r²SCAN can give a metal moments that are too large, or that the real one lacks, and can choose the wrong order."], "caution": "Some of these results are doubtful; see the notes after them.", "values": {"sites": {"Ce": {"Vzz_1e21_V_per_m2": null}, "Y": {"Vzz_1e21_V_per_m2": 1.15, "asymmetry": 0.34}, "Pt1": {"Vzz_1e21_V_per_m2": -23.7, "asymmetry": 0.31, "Vzz_axis": "along a"}, "Pt2": {"Vzz_1e21_V_per_m2": 19.6, "asymmetry": 0.5, "Vzz_axis": "along b"}}}, "structure": {"cell": {"a": 4.494, "b": 3.835, "c": 10.659}, "sites": [["Ce", "2a", 0, 0, 0], ["Y", "2b", 0.5, 0, 0.2752], ["Pt", "2a", 0, 0, 0.7279], ["Pt", "2b", 0.5, 0, 0.5494]], "relaxed_in": "r²SCAN", "starting_structure": "a calculated one from the Alexandria database"}, "ground_state": {"method": "r²SCAN", "program": "dft", "energy_above_hull_meV_per_atom": 7, "magnetic_order": "antiferromagnetic", "kind_of_order_is_decided_in_this_method": false}, "notes_on_the_results": {"notes": ["In 10²¹ V/m², Vzz comes out as +0.9 (asymmetry 0.73) at Ce. That isn't given as a value, since the f shell may be partly filled, and this calculation can't be relied on for which of its orbitals are filled.", "The gradient at Pt1 and Pt2 is what is left of large parts that cancel.", "At Y, a coarser mesh of k-points may change the gradient by up to a quarter, or by 0.04 × 10²¹ V/m² where it is small.", "We haven't compared a gradient at Pt1 and Pt2 with measurement, so the known error doesn't cover it."]}, "run_times": {"this_property": ["r²SCAN single point with electric field gradients (8 atoms, 2,106 k-points, spin-polarised): 4.8 min on 16 vCPUs (Intel Xeon).", "r²SCAN single point with electric field gradients on a coarser k-mesh as a check (8 atoms, 972 k-points, spin-polarised): 83 s on 16 vCPUs (Intel Xeon).", "Together these used 99 vCPU-minutes."]}}